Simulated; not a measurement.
{"formula": "RhBi3", "space_group": "Im-3", "property": "electric field gradients and quadrupole couplings", "method": {"name": "r²SCAN+rVV10", "program": "dft", "known_error": "In our tests on 74 crystals, 83 quadrupole couplings of various elements lay typically 10% from the measured ones, and within 25% four times in five, though small ones can be far off."}, "notes": ["The gradients are for atoms at rest. Vzz is the tensor's principal value of largest size. A coupling is the size of eQVzz/h, for the isotope's tabulated quadrupole moment Q (Stone, IAEA, INDC(NDS)-0833, 2021, and for Bi arXiv:2503.19488). The gradients are calculated with harder PAW data than usual, which can change the gradients at elements other than Bi by about a tenth.", "Spin–orbit coupling is left out, which can move the gradients at and beside Bi. In our tests it moved some heavy elements' by next to nothing, and Bi's in Bi₂Se₃ by over half."], "caution": "Some of these results are doubtful; see the notes after them.", "values": {"sites": {"Rh": {"Vzz_1e21_V_per_m2": -0.68, "asymmetry": 0.0}, "Bi": {"Vzz_1e21_V_per_m2": -35.2, "asymmetry": 0.65, "Vzz_axis": "along ⟨100⟩", "isotope": "209Bi", "quadrupole_coupling_size_MHz": 359, "highest_NQR_line_MHz": 57.7}}}, "structure": {"cell": {"a": 9.655}, "sites": [["Rh", "8c", 0.25, 0.25, 0.25], ["Bi", "24g", 0, 0.1574, 0.3359]], "relaxed_in": "r²SCAN+rVV10", "starting_structure": "a guess, made by putting other elements into another crystal's structure, and relaxing or resizing it with learned potentials"}, "ground_state": {"method": "r²SCAN+rVV10", "program": "dft", "energy_above_hull_meV_per_atom": 1, "magnetic_order": "none"}, "notes_on_the_results": {"notes": ["By Löwdin's projections, Bi's p orbital along the axis of Vzz holds 1.13 electrons, and the two across it 1.01 each on average. These counts move charge from anions to cations, so they compare only between sites with like neighbours, and to about 0.03 electron. In our tests an imbalance of under 0.2 electron followed the gradient poorly.", "At Rh, a coarser mesh of k-points may change the gradient by up to a quarter, or by 0.04 × 10²¹ V/m² where it is small.", "The remaining notes are on the crystal's structure and ground state.", "An estimate puts this formula's other structure higher. It rests on a stored DFT result in the DFT code's r²SCAN+D4, shifted by a fit to the scale of the DFT code's r²SCAN+rVV10. Only the shift depends on a structure that a learned potential relaxed.", "Spin–orbit coupling takes the ground state's density of states at the Fermi level from 0.06 to 0.09 per eV per atom."]}, "run_times": {"this_property": ["r²SCAN+rVV10 single point with electric field gradients, 2 runs (16 atoms, 800 eV cutoff): 47 s (6×6×6 k-mesh) and 50 s (8×8×8 k-mesh) on 16 vCPUs (Intel Xeon).", "r²SCAN+rVV10 single point (16 atoms, 6×6×6 k-mesh): 22 s on 16 vCPUs (Intel Xeon).", "Together these used 32 vCPU-minutes."]}}